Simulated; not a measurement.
{"formula": "SiP", "space_group": "C2/m", "property": "band gap under pressure", "method": {"name": "r²SCAN+rVV10, from cells of slightly less and more volume with the shape and atoms relaxed, at 0 K", "program": "dft", "known_error": "In our tests of r²SCAN on nine mostly stiff crystals without moments, the gap's dE/d ln V was on average 1.0 eV from the measured one and its dE/dP 7 meV per GPa, though a soft crystal's error per GPa can be many times that."}, "notes": ["Its molecules, chains or layers are only weakly bound to one another, so the modulus, and any slope per GPa, is rough.", "The remaining notes are on the crystal's structure and ground state.", "The gap in r²SCAN+rVV10 is typically 20 to 30% too narrow, by our tests."], "structure": {"cell": {"a": 15.845, "b": 3.523, "c": 9.346, "beta": 107.67}, "sites": [["Si", "4i", 0.0686, 0, 0.0941], ["Si", "4i", 0.2597, 0, 0.7059], ["Si", "4i", 0.3676, 0, 0.5818], ["P", "4i", 0.0427, 0, 0.3226], ["P", "4i", 0.3342, 0, 0.3289], ["P", "4i", 0.3501, 0, 0.9458]], "relaxed_in": "r²SCAN+rVV10", "starting_structure": "a calculated one from the Alexandria database"}, "values": {"gap_slope_with_pressure_meV_per_GPa": -211, "gap_slope_with_log_volume_eV": 4.62, "least_direct_gap_slope_with_log_volume_eV": 4.85, "hydrostatic_bulk_modulus_GPa": 21.9}, "ground_state": {"method": "r²SCAN+rVV10", "program": "dft", "energy_above_hull_meV_per_atom": 0, "band_gap_eV": 1.17, "magnetic_order": "none"}, "notes_on_the_results": {"notes": ["With 2% less and more volume (steps of 0.02 in ln V), and the shape and atoms relaxed, the pressure changes by +0.49 and −0.39 GPa, which is a bulk modulus of 21.9 GPa. Each 1% of volume changes a by 0.70%, b by 0.05% and c by 0.49%, and the angles too.", "The r²SCAN+rVV10 gap changes by −93 meV when squeezed and by +92 meV when stretched, so dE/d ln V is 4.62 eV and dE/dP is −211.0 meV per GPa.", "The least direct gap changes by −101 meV when squeezed and by +93 meV when stretched, so its dE/d ln V is 4.85 eV and its dE/dP is −221.4 meV per GPa."]}, "run_times": {"this_property": ["r²SCAN+rVV10 relaxation in a fixed cell, 9 runs (12 atoms, 180 k-points): from 9 s (3 steps) to 23 s (5 steps) on 16 vCPUs (Intel Xeon), summing to 2.1 min.", "r²SCAN+rVV10 single point with band energies, 3 runs (12 atoms, 60 k-points): from 6 s to 9 s (both of those: bands at 62 k-points) on 16 vCPUs (Intel Xeon), summing to 24 s.", "Together these used 41 vCPU-minutes."]}}